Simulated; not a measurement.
{"formula": "CaHoCuS3", "space_group": "Cmcm", "property": "band gap", "method": {"name": "HSE06, without phonons or spin–orbit coupling", "program": "our DFT code", "known_error": "In our tests on 80 compounds of Cu or Ag, HSE06 missed the measured gap by 0.35 eV on average, and was usually too narrow."}, "notes": ["Real 4f levels can lie within the gap, and absorb light below it.", "Coordinates of k are in the reciprocal axes of the conventional cell.", "The remaining notes are on the crystal's structure and ground state.", "Ho is calculated as trivalent, with its 4f electrons held in the core, so their moment and levels are left out. Its PAW file is pslibrary's, regenerated with an added f projector that was set by agreement with VASP."], "values": {"band_gap_eV": 2.17, "gap_type": "indirect", "valence_top_at": "Γ", "conduction_bottom_at": "zone-boundary point k = (0, 1, 0)", "least_direct_gap_eV": 2.44, "least_direct_gap_at": "zone-boundary point k = (0, 1, 0)"}, "structure": {"cell": {"a": 3.831, "b": 12.573, "c": 10.169}, "sites": [["Ca", "4c", 0, 0.2463, 0.25], ["Ho", "4a", 0, 0, 0], ["Cu", "4c", 0, 0.5233, 0.25], ["S", "4c", 0, 0.9146, 0.25], ["S", "8f", 0, 0.3603, 0.5748]], "relaxed_in": "r²SCAN", "starting_structure": "a calculated one from the Alexandria database"}, "ground_state": {"method": "r²SCAN", "program": "our DFT code", "energy_above_hull_meV_per_atom": 0, "band_gap_eV": 1.53, "magnetic_order_without_4f_moments": "none"}, "run_times": {"this_property": ["Our DFT code, HSE06 single point with band energies (12 atoms, 48 k-points, bands at 1 k-point): 2.1 min on 16 vCPUs (Intel Xeon)."]}}